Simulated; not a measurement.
{"fragment": "AlH2", "formula": "AlH2", "face": "RhAl(110)", "about": "Part of a network of reactions for the thermal atomic layer deposition of RhAl on itself. The slab was cut from the crystal at rev-vdW-DF2's lattice (a = 2.990 Å), and is 6.4 Å thick, with its lowest 50% of atoms held and Al and Rh outermost. In rev-vdW-DF2 it had the lowest surface energy of 8 endings of 5 low-index faces that aren't polar, each in its smallest cell, at chemical potentials midway between those of the film's equilibria with its two neighbouring solids. In rev-vdW-DF2's tests of this slab with Cl, CO and an adatom, a finer k-mesh than the energies' moved an energy of adsorption by up to 0.04 eV (2.3%), a wider cell (where the site was the same) by 0.009 eV (0.5%), and more held layers by 0.06 eV (3.7%), where the percentages are of those energies' mean size.", "method": "Plane-wave PAW DFT. rev-vdW-DF2 made the structures and vibrations, from starts that learned potentials proposed, and r²SCAN+rVV10, optB88-vdW and RPBE are single points on those structures. optB88-vdW is close kin to rev-vdW-DF2, so their agreement shows little, and RPBE has no dispersion, so it binds large fragments too weakly. A star marks what is adsorbed. Each fragment is alone in its cell on a clean face, where a film that grows is crowded and rough. Energies are electronic, with no zero-point energy unless they say so. The slab is Al32Rh32, with its lowest 32 atoms held, in a cell of 1.01 nm² by 22.5 Å, with a dipole correction. Its k-mesh is 2×2 shifted for structures and 3×3 for energies, which are extrapolated from a Gaussian smearing of 0.2 eV. Each energy had a search for lower electronic states. rev-vdW-DF2's also tested for a magnet, and the other methods have spin only where it found one. Free molecules and solids were relaxed in rev-vdW-DF2 too, in cells and meshes of their own, and each method has one cutoff for them and the slab. Atoms count as bonded within 1.22 times the sum of their covalent radii plus 0.1 Å, and hollows of different stacking aren't told apart. Wavenumbers are with the slab held still, so by the reduced mass the stretch of a bond to one of its atoms is too low, by up to about half where that atom is much the lighter.", "search": "The learned potential PET-MAD relaxed 32 starts, which were made by docking it at random sites. It then tried 16 changes to the lowest. Another learned potential relaxed 96 more starts. DFT relaxed 4 of the proposed structures.", "known_errors": ["Against 9 binding energies of H, O and small molecules on Ru, Rh and Ir, derived from measurements, the mean absolute error was 0.33 eV (29% of the mean size) in rev-vdW-DF2, 0.49 (43%) in r²SCAN+rVV10, 0.33 (29%) in optB88-vdW and 0.29 (25%) in RPBE. In rev-vdW-DF2, all of them were too strong. RPBE's error is mostly that of NH₃ and two alkanes, which it binds too weakly or not at all. In rev-vdW-DF2, 7 differences between them of over 0.2 eV (0.61 on average) were 25% off, and 100% had the right sign. So rev-vdW-DF2 missed our pass mark (0.2 eV and 25%, with differences under 50% off and 85% right in sign). Trends between faces are barely tested. No measured case had a halogen, a precursor or a large ligand, or was on Mo or a compound.", "In all 26 whole reactions that were checked against tabulated enthalpies (of metal halides, carbonyls and RuO₄), all four methods put the way from the gaseous precursor to the film too far uphill, by a mean 1.6 to 1.9 eV a molecule (47% to 57% of the mean size). Their spread doesn't show this error, and how it's shared among the steps is unknown.", "A random 75 early fragments were searched again, about three times as hard and from another seed. In rev-vdW-DF2 that found a state over 0.1 eV lower (3% of a mean formation energy) in 6 of them, by at most 0.8 eV. The larger ones among them had had about 50 to 65 starts on PET-MAD, where later ones have 112."], "first_starts_that_became_something_else_on_PET-MAD": {"AlH* + H*": 12, "Al* + 2 H*": 10}, "formation_energy_eV": {"reaction": "Al(solid) + H2(g) → AlH2*", "rev-vdW-DF2": -1.48, "r²SCAN+rVV10": -1.67, "optB88-vdW": -1.5, "RPBE": -1.17, "range": "0.50 eV, 34% of their mean size (0.19 eV without RPBE)", "signs": "agree"}, "in_rev-vdW-DF2": {"bonded": "Al to 2 Al and 2 Rh; H to 1 Rh", "bonds_to_the_slab_Å": {"Al1–Rh(s)": [2.41, 2.5], "Al1–Al(s)": [2.93, 2.94], "H3–Rh(s)": [1.65]}, "own_bonds_Å": {"Al1–H2": 1.59, "Al1–H3": 2.02}, "bader_charge_e": 0.86, "bader_charges_e": {"Al1": 1.85, "H2": -0.69, "H3": -0.29}, "work_function_eV": {"clean": 5.05, "with_it": 5.0}, "d_band_centre_of_the_bonded_atoms_when_clean_eV": -1.61, "largest_move_of_a_slab_atom_Å": 0.19, "wavenumbers_cm-1": "119 177 252 315 398 460 613 1740 1883", "poses_and_their_eV_above_it_on_the_structures_mesh": [["Al to 2 Al and 2 Rh; H to 1 Rh", 0.0], ["Al to 2 Al and 2 Rh; H to 1 Al", 0.6]], "structure_Å": "Al1 0.00 0.00 1.88; H2 0.00 -0.01 3.47; H3 1.15 1.64 1.60; Al(s) -1.74 1.34 -0.07; Al(s) 1.84 -1.18 -0.07; Rh(s) 0.94 1.34 0.00; Rh(s) -0.78 -1.10 -0.11"}, "run_times": ["a search for a fragment's poses with the learned potential PET-MAD (67 atoms): 92 s on 16 vCPUs (AMD EPYC).", "relaxations with a learned potential, and not DFT (67 atoms): 11 s on one shared H100.", "rev-vdW-DF2 relaxation of a slab, 5 runs (64 to 67 atoms): 21 to 95 s each on 16 vCPUs (AMD EPYC, Intel Xeon).", "rev-vdW-DF2 single point on a slab, with a search for lower electronic states, 3 runs (64 to 67 atoms): 12 to 139 s each on 16 vCPUs (AMD EPYC).", "r²SCAN+rVV10 single point on a slab, with a search for lower electronic states, 2 runs (64 to 67 atoms): 55 to 70 s each on 16 vCPUs (AMD EPYC).", "optB88-vdW single point on a slab, with a search for lower electronic states, 2 runs (64 to 67 atoms): 19 to 42 s each on 16 vCPUs (AMD EPYC, Intel Xeon).", "RPBE single point on a slab, with a search for lower electronic states, 2 runs (64 to 67 atoms): 16 s each on 16 vCPUs (AMD EPYC).", "rev-vdW-DF2 force constants of an adsorbate by finite differences in the DFT code (67 atoms): 176 s on 16 vCPUs (Intel Xeon)."]}